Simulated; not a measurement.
{"formula": "Ca2ZnCrN4", "space_group": "Pmn2_1", "property": "electric field gradients and quadrupole couplings", "method": {"name": "r²SCAN", "program": "dft", "known_error": "In our tests on 74 crystals, 83 quadrupole couplings of various elements lay typically 10% from the measured ones, and within 25% four times in five, though small ones can be far off."}, "notes": ["The gradients are for atoms at rest. Vzz is the tensor's principal value of largest size. A coupling is the size of eQVzz/h, for the isotope's tabulated quadrupole moment Q (Stone, IAEA, INDC(NDS)-0833, 2021). A site's number counts its element's sites in the structure's order.", "The remaining notes are on the crystal's structure and ground state.", "The gap in r²SCAN is typically 20 to 30% too narrow, by our tests."], "caution": "Some of these results are doubtful; see the notes after them.", "values": {"sites": {"Ca": {"Vzz_1e21_V_per_m2": 3.53, "asymmetry": 0.78, "isotope": "43Ca", "quadrupole_coupling_size_MHz": 3.49, "highest_NQR_line_MHz": 0.698}, "Zn": {"Vzz_1e21_V_per_m2": -4.84, "asymmetry": 0.85, "isotope": "67Zn", "quadrupole_coupling_size_MHz": 14.3, "highest_NQR_line_MHz": 3.87}, "Cr": {"Vzz_1e21_V_per_m2": -4.22, "asymmetry": 0.57, "isotope": "53Cr", "quadrupole_coupling_size_MHz": 15.3, "highest_NQR_line_MHz": 8.05}, "N1": {"Vzz_1e21_V_per_m2": 1.68, "asymmetry": 0.8, "Vzz_axis": "at 47° to its shortest bond (to Cr)", "isotope": "14N", "quadrupole_coupling_size_MHz": 0.83, "highest_NQR_line_MHz": 0.789}, "N2": {"Vzz_1e21_V_per_m2": -1.46, "asymmetry": 0.97, "Vzz_axis": "along a", "isotope": "14N", "quadrupole_coupling_size_MHz": 0.72, "highest_NQR_line_MHz": 0.714}, "N3": {"Vzz_1e21_V_per_m2": 2.18, "asymmetry": 0.91, "Vzz_axis": "at 40° to its shortest bond (to Cr)", "isotope": "14N", "quadrupole_coupling_size_MHz": 1.08, "highest_NQR_line_MHz": 1.05}}}, "structure": {"cell": {"a": 6.658, "b": 5.703, "c": 5.57}, "sites": [["Ca", "4b", 0.2474, 0.2279, 0], ["Zn", "2a", 0, 0.7674, 0.0194], ["Cr", "2a", 0, 0.2055, 0.5236], ["N", "2a", 0, 0.0414, 0.2633], ["N", "2a", 0, 0.9977, 0.7478], ["N", "4b", 0.2215, 0.3647, 0.5513]], "relaxed_in": "r²SCAN", "starting_structure": "a calculated one from the Alexandria database"}, "ground_state": {"method": "r²SCAN", "program": "dft", "energy_above_hull_meV_per_atom": 48, "magnetic_order": "none"}, "notes_on_the_results": {"notes": ["By Löwdin's projections, N1's p orbital along the axis of Vzz holds 1.41 electrons, and the two across it 1.43 each on average; N2's p orbital along the axis of Vzz holds 1.46 electrons, and the two across it 1.40 each on average; N3's p orbital along the axis of Vzz holds 1.39 electrons, and the two across it 1.43 each on average. These counts move charge from anions to cations, so they compare only between sites with like neighbours, and to about 0.03 electron. In our tests an imbalance of under 0.2 electron followed the gradient poorly.", "Where the asymmetry is near 1, Vzz's sign and axis say little."]}, "run_times": {"this_property": ["r²SCAN single point with electric field gradients (16 atoms, 200 k-points): 31 s on 4 vCPUs (AMD EPYC).", "r²SCAN single point (16 atoms, 200 k-points): 39 s on 4 vCPUs (AMD EPYC).", "Together these used 4.7 vCPU-minutes."]}}